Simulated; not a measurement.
{"title": "an adsorbed TaF taking F from the terrace, and leaving as TaF₂, on Ta(110) with 1 F on the cell's terrace", "sort": "a metal adatom's uptake of a ligand, and its desorption", "process": "chemical etching, by neutral molecules or atoms in a vacuum, with no ions, light or solvent", "equation": "*TaF + *F → TaF₂(g)", "notation": "A star marks an atom or group that is bound to the metal, and (g) one molecule in the gas. The adatom is written with every ligand that touches it, whether or not that also touches the terrace.", "surface": "Ta(110), with one Ta adatom as *TaF, and 1 further F on the terrace in each cell (0.8 per nm²). A learned potential relaxed 240 arrangements, and DFT 3 of the lowest that have just those ligands on the adatom, a further F near it and a whole terrace. The lowest that kept those ligands and the terrace in DFT is used, and another form may be lower.", "series": [{"series": "A metal's adatom takes a ligand from the terrace and desorbs (the element that it takes: F; the atoms of that element that it already has: 1; its other ligands, which are O atoms: 0; the atoms of that element on the cell's terrace: 1)", "what_changes": "the metal and its face", "here": "Ta on Ta(110)"}, {"series": "A metal's adatom takes a ligand from the terrace and desorbs (the metal and its face: Ta on Ta(110); the atoms of that element that it already has: 1; its other ligands, which are O atoms: 0; the atoms of that element on the cell's terrace: 1)", "what_changes": "the element that it takes", "here": "F"}, {"series": "A metal's adatom takes a ligand from the terrace and desorbs (the metal and its face: Ta on Ta(110); the element that it takes: F; its other ligands, which are O atoms: 0; the atoms of that element on the cell's terrace: 1)", "what_changes": "the atoms of that element that it already has", "here": 1}, {"series": "A metal's adatom takes a ligand from the terrace and desorbs (the metal and its face: Ta on Ta(110); the element that it takes: F; the atoms of that element that it already has: 1; the atoms of that element on the cell's terrace: 1)", "what_changes": "its other ligands, which are O atoms", "here": 0}, {"series": "A metal's adatom takes a ligand from the terrace and desorbs (the metal and its face: Ta on Ta(110); the element that it takes: F; the atoms of that element that it already has: 1; its other ligands, which are O atoms: 0)", "what_changes": "the atoms of that element on the cell's terrace", "here": 1}], "method": {"slab": "The slab was cut from the bulk crystal, with 4 atomic layers. The lowest 2 are held at the bulk's places. For this record DFT relaxed all but the 32 held atoms of the slab's 67 (Ta₆₅F₂), in a periodic cell of 11.41 by 11.41 Å at 109° (1.23 nm²) that is 22.5 Å high.", "dft": "Plane-wave PAW DFT, with a cutoff of 570 eV (around which the plane waves fade out), a 3×3 mesh of k-points shifted from Γ by 0.5 and 0.5 of a step, Gaussian smearing of 0.2 eV and a dipole correction. Each gas is one molecule in a box, at the same cutoff. Structures were converged on r²SCAN+rVV10's own forces, to 0.03 eV/Å unless a doubt says otherwise, by our optimiser, in which a learned potential only chooses the next point. Each energy is then a single point with a search for lower electronic states, magnetic ones included. The values in rev-vdW-DF2 and RPBE are such single points on r²SCAN+rVV10's structures, and not those methods' own minima or saddles. RPBE has no dispersion term, so can put a state that dispersion binds, as it does a large adsorbed molecule, far too high.", "search": "Paths were searched with the potential PET-MAD (PET-MAD-S 1.6, learned from r²SCAN without spin), with D3(BJ) added. From 2 choices of reacting atoms it relaxed 95 poses with the bonds half made, tried to climb from 2 of them to saddles, and drove the bonds from 10 other starts, and found 12 paths, repeats included. The choices were of these sorts: with F pulled along the terrace; with F pulled off the terrace. 7 of the lowest paths were then tried in DFT. The record gives the lowest, preferring those without side reactions. Each saddle has a negative curvature in DFT, and was followed down on both sides. A lower path, or another reaction altogether, may exist. Beside those counts, a second search from 22 new starts, with another learned potential, offered DFT two further paths. The path that is given came from it. The path leaves out a move of over 1 Å on the terrace. So a learned potential tried 250 hops, turns and uptakes, in search of a whole route, with any minima that the terrace's symmetry or an exchange of like atoms relates taken as one. DFT sized 1 route, by a few steps of relaxation at new minima, and across the proposed modes of new saddles.", "zero_point_terms": "They are harmonic, from the vibrations of 9 atoms at and around the reacting bonds, with all the others held."}, "known_errors": ["This sort of step hasn't been checked against measurements. In a related check of 14 measured bonds of H, O, Cl and I atoms to metals, r²SCAN+rVV10 overbound by a mean 12% (28% in the four with a halogen), where RPBE erred by 5%.", "In 25 such steps whose site and path were searched again, from other seeds and harder, the barrier moved by a mean 0.09 eV (16%). It fell by 0.1 to 0.2 eV in four, and rose by 0.1 to 0.5 eV in six. ", "Energies are electronic ones, extrapolated to no smearing, with no zero-point, thermal or entropy terms and no spin–orbit coupling. They hold for this slab and coverage, and the slab's size wasn't varied for this case.", "The adatom stands for one that a step edge, an ion or earlier etching has supplied, and the cost of making it isn't included. Real metals often etch through a thicker reacted layer, or as dimers and trimers, which weren't calculated."], "doubts": ["The leaving molecule has an open shell, for which semilocal DFT without spin–orbit coupling is less sure. That bears only on the energies to the gas."], "reacting_bonds": {"mechanism_searched": "The adatom binds one more F, which may also stay bound to the terrace. The path ends at the adsorbed TaF₂, if that has a minimum, and the desorption is then given only as an energy.", "bonds_to_form": ["Ta65–F67"], "bonds_free_to_break_or_stay": ["Ta56–F67", "Ta55–F67", "Ta60–F67"]}, "outcome": "One saddle was found on the path. The step's largest rise is from the path's end to the products apart. The barrier counts from before a move of 2.4 Å to the path's start, whose own saddle wasn't located. At the path's end the new ligand is on 1 terrace atom.", "values": [{"quantity": "barrier", "definition": "The energy of the saddle less that of the surface before the step.", "eV": {"r²SCAN+rVV10": 0.71, "rev-vdW-DF2": 0.56, "RPBE": 0.63}, "agreement": "The slab's 2 methods with dispersion span 0.15 eV, or 21% of r²SCAN+rVV10's value.", "zero_point_term_to_add_eV": {"r²SCAN+rVV10": 0.0}}, {"quantity": "reverse barrier", "definition": "The energy of the saddle less that of the path's end.", "eV": {"r²SCAN+rVV10": 1.05, "rev-vdW-DF2": 1.01, "RPBE": 0.99}, "agreement": "The slab's 2 methods with dispersion span 0.04 eV, or 4% of r²SCAN+rVV10's value.", "zero_point_term_to_add_eV": {"r²SCAN+rVV10": -0.02}}, {"quantity": "largest rise", "definition": "Each method's own largest rise from one state to a later one, between the reactants and the products, among the states that it calculated. In r²SCAN+rVV10 it's from the path's end to the products apart.", "eV": {"r²SCAN+rVV10": 5.32, "rev-vdW-DF2": 5.16, "RPBE": 4.14}, "agreement": "The slab's 2 methods with dispersion span 0.16 eV, or 3% of r²SCAN+rVV10's value.", "zero_point_term_to_add_eV": {"r²SCAN+rVV10": -0.06}}, {"quantity": "reaction energy", "definition": "The energy of the products apart less that of the surface before the step. It's negative where the step releases energy. The surface after was relaxed from this path's end, and may not be in its lowest form.", "eV": {"r²SCAN+rVV10": 4.98, "rev-vdW-DF2": 4.7, "RPBE": 3.79}, "agreement": "The slab's 2 methods with dispersion agree on the sign, and span 0.28 eV, or 6% of r²SCAN+rVV10's value. RPBE, without dispersion, has the same sign as r²SCAN+rVV10.", "zero_point_term_to_add_eV": {"r²SCAN+rVV10": -0.04}}, {"quantity": "reaction energy before anything leaves", "definition": "The energy of the path's end less that of the surface before the step. The path's end may not be the adsorbed product's lowest form.", "eV": {"r²SCAN+rVV10": -0.34, "rev-vdW-DF2": -0.46, "RPBE": -0.36}, "agreement": "The slab's 2 methods with dispersion agree on the sign, and span 0.12 eV, or 35% of r²SCAN+rVV10's value. RPBE, without dispersion, has the same sign as r²SCAN+rVV10.", "zero_point_term_to_add_eV": {"r²SCAN+rVV10": 0.02}}, {"quantity": "desorption energy of what leaves", "definition": "The energy of the products apart less that of the path's end. It includes the surface's relaxation afterwards, and no barrier to it was searched for. The path's end may not be the adsorbed product's lowest form.", "eV": {"r²SCAN+rVV10": 5.32, "rev-vdW-DF2": 5.16, "RPBE": 4.14}, "agreement": "The slab's 2 methods with dispersion agree on the sign, and span 0.16 eV, or 3% of r²SCAN+rVV10's value. RPBE, without dispersion, has the same sign as r²SCAN+rVV10.", "zero_point_term_to_add_eV": {"r²SCAN+rVV10": -0.06}}], "rate_constants": {"about": "log₁₀ of rates in s⁻¹ over one saddle at one site, by harmonic transition-state theory. Each takes its method's energies, and r²SCAN+rVV10's quantum vibrations of the atoms that the zero-point terms cover, with those under 50 cm⁻¹ raised to that. The spread is that of the methods with dispersion. It isn't the whole error, since tunnelling, other paths, anharmonic motion and the other atoms' entropy are left out. None is given where a barrier is too low for the theory, or from a molecule that the method binds by under 3kT. They haven't been checked against measurements, and aren't rates of growth or etching.", "tables": [{"of": "From the surface before the step over the saddle. The products lie above this saddle, so the whole step can be far slower.", "rates": [{"celsius": 25, "log10_per_second": {"r²SCAN+rVV10": 0.1, "rev-vdW-DF2": 2.7, "RPBE": 1.5}, "spread_in_decades": 2.6}, {"celsius": 250, "log10_per_second": {"r²SCAN+rVV10": 5.3, "rev-vdW-DF2": 6.8, "RPBE": 6.1}, "spread_in_decades": 1.5}, {"celsius": 600, "log10_per_second": {"r²SCAN+rVV10": 8.0, "rev-vdW-DF2": 8.9, "RPBE": 8.5}, "spread_in_decades": 0.9}]}, {"of": "Backwards from the path's end over the saddle.", "rates": [{"celsius": 25, "log10_per_second": {"r²SCAN+rVV10": -4.5, "rev-vdW-DF2": -3.9, "RPBE": -3.4}, "spread_in_decades": 0.6}, {"celsius": 250, "log10_per_second": {"r²SCAN+rVV10": 3.1, "rev-vdW-DF2": 3.5, "RPBE": 3.7}, "spread_in_decades": 0.4}, {"celsius": 600, "log10_per_second": {"r²SCAN+rVV10": 7.2, "rev-vdW-DF2": 7.4, "RPBE": 7.5}, "spread_in_decades": 0.2}]}]}, "notes": ["A separate search found no form of the adsorbed product that lies more than 0.05 eV below the path's end in r²SCAN+rVV10.", "rev-vdW-DF2's values are less sure, since the program warned of the surface before the step (density in vacuum).", "In rev-vdW-DF2 the atoms' moments differ much from r²SCAN+rVV10's in the surface before the step.", "RPBE's values are less sure, since the program warned of the surface before the step (density in vacuum)."], "states": {"about": "All of these are r²SCAN+rVV10's, unless a key names another method. An atom's number is its place in the cell, and a bonded neighbour is any atom within about 1.3 times the sum of the covalent radii, which at a saddle can be a mere contact. Energies count from the surface before the step, with any arriving gas far away. An imaginary wavenumber is from DFT's curvature along a direction that the optimiser's model gave, so its size is a lower limit. Atoms' moments are Hirshfeld's. Where a molecule has no bound empty level, its LUMO is a state of its box. A d band's centre is taken from 10 eV below the Fermi level to 5 eV above. The dipole is the whole cell's, and is positive where its positive end is on top.", "in_order": [{"state": "the surface before the step", "is": "a minimum", "energy_eV": 0.0, "lengths_Å": {"Ta65–F67": 4.15, "Ta56–F67": 2.21, "Ta55–F67": 2.24, "Ta60–F67": 2.24}, "bonded_neighbours_Å": {"Ta55": "F67 2.24, 10 Ta at 2.75 to 3.34", "Ta56": "F67 2.21, 11 Ta at 2.86 to 3.39", "Ta60": "F67 2.24, 10 Ta at 2.75 to 3.34", "Ta65": "F66 1.89, Ta53 2.66, Ta52 2.66, Ta56 2.91, Ta49 2.93", "F67": "Ta56 2.21, Ta60 2.24, Ta55 2.24"}, "bader_charges_e": {"Ta55": 0.11, "Ta56": 0.24, "Ta60": 0.12, "Ta65": 0.6, "F67": -0.8}, "moments_muB": {"cell": 0.78, "Ta55": -0.02, "Ta56": 0.04, "Ta60": -0.02, "Ta65": 0.79, "F67": 0.0}, "work_function_eV": 5.2, "d_band_centres_from_the_fermi_level_eV": {"Ta55": 0.64, "Ta56": 0.69, "Ta60": 0.64, "Ta65": 0.71}, "dipole_e_Å": -0.12}, {"state": "the path's start", "is": "a minimum", "energy_eV": 0.02, "lengths_Å": {"Ta65–F67": 4.17, "Ta56–F67": 2.22, "Ta55–F67": 2.24, "Ta60–F67": 2.24}, "other_bonds_since_the_reactants": "Ta49–F66 formed"}, {"state": "the saddle", "is": "a saddle", "energy_eV": 0.71, "lengths_Å": {"Ta65–F67": 2.98, "Ta56–F67": 1.99, "Ta55–F67": 2.82, "Ta60–F67": 3.51}, "angles_deg": {"Ta56–F67–Ta65": 70, "Ta55–F67–Ta65": 135, "Ta60–F67–Ta65": 114}, "imaginary_wavenumber_per_cm": 191, "bonded_neighbours_Å": {"Ta55": "10 Ta at 2.72 to 3.41", "Ta56": "F67 1.99, 11 Ta at 2.83 to 3.43", "Ta60": "10 Ta at 2.71 to 3.41", "Ta65": "F66 1.99, Ta52 2.61, Ta53 2.64, Ta49 2.91, Ta56 2.96", "F67": "Ta56 1.99"}, "bader_charges_e": {"Ta55": -0.05, "Ta56": 0.49, "Ta60": -0.13, "Ta65": 0.37, "F67": -0.77}, "work_function_eV": 4.54, "dipole_e_Å": 0.33, "other_bonds_since_the_reactants": "Ta49–F66 formed"}, {"state": "the path's end", "is": "a minimum", "energy_eV": -0.34, "lengths_Å": {"Ta65–F67": 2.01, "Ta56–F67": 2.14, "Ta55–F67": 3.99, "Ta60–F67": 3.99}, "bonded_neighbours_Å": {"Ta55": "10 Ta at 2.78 to 3.34", "Ta56": "F67 2.14, 11 Ta at 2.89 to 3.48", "Ta60": "10 Ta at 2.77 to 3.34", "Ta65": "F66 2.01, F67 2.01, Ta52 2.65, Ta53 2.65, Ta56 2.92, Ta49 2.92", "F67": "Ta65 2.01, Ta56 2.14"}, "bader_charges_e": {"Ta55": -0.14, "Ta56": 0.38, "Ta60": -0.14, "Ta65": 0.71, "F67": -0.76}, "work_function_eV": 4.6, "dipole_e_Å": 0.29, "other_bonds_since_the_reactants": "Ta49–F66 formed"}, {"state": "the surface after the step", "is": "a minimum", "bonded_neighbours_Å": {"Ta55": "10 Ta at 2.78 to 3.29", "Ta56": "10 Ta at 2.78 to 3.29", "Ta60": "10 Ta at 2.78 to 3.29"}, "bader_charges_e": {"Ta55": -0.13, "Ta56": -0.13, "Ta60": -0.13}, "work_function_eV": 4.98, "dipole_e_Å": 0.04}, {"state": "the leaving gas", "is": "a molecule of TaF₂", "lengths_Å": {"Ta65–F67": 1.88}, "bonded_neighbours_Å": {"Ta65": "F67 1.88, F66 1.88", "F67": "Ta65 1.88"}, "bader_charges_e": {"Ta65": 1.43, "F67": -0.71}, "moments_muB": {"molecule": 3.0, "Ta65": 2.97}, "homo_lumo_gap_eV": {"r²SCAN+rVV10": 2.17}}]}, "structures": {"about": "Positions in Å of the reacting groups and the atoms that hold them, with the vacuum along +z. The minima and saddles are r²SCAN+rVV10's. The slab is periodic in its plane, so two bonded atoms may be printed a cell apart.", "the path's start": "Ta49 3.74 5.42 13.12; Ta52 4.70 2.65 12.85; Ta53 6.67 5.44 12.85; Ta55 8.56 -0.03 12.94; Ta56 7.51 2.76 12.98; Ta60 10.49 2.69 12.94; Ta65 5.61 4.10 14.83; F66 4.02 5.22 15.26; F67 8.99 1.71 14.27", "the saddle": "Ta49 3.78 5.39 13.14; Ta52 4.72 2.64 12.78; Ta53 6.69 5.39 12.87; Ta55 8.60 -0.09 12.94; Ta56 7.65 2.73 13.01; Ta60 10.59 2.68 12.88; Ta65 5.66 3.96 14.83; F66 4.10 5.12 15.26; F67 7.76 1.85 14.79", "the path's end": "Ta49 3.77 5.40 13.16; Ta52 4.73 2.65 12.81; Ta53 6.68 5.41 12.81; Ta55 8.59 -0.05 12.89; Ta56 7.64 2.67 13.15; Ta60 10.52 2.68 12.89; Ta65 5.70 4.03 14.86; F66 4.09 5.17 15.26; F67 7.31 2.90 15.26"}, "run_times": ["search for an adatom's site with the learned potential PET-MAD and D3(BJ), 2 runs (67 atoms): 246 to 286 s each on 16 vCPUs (AMD EPYC, Intel Xeon).", "r²SCAN+rVV10 relaxation, with the learned potential PET-MAD choosing the steps, 4 runs (64 to 67 atoms): 352 to 577 s each on 16 vCPUs (AMD EPYC, Intel Xeon).", "r²SCAN+rVV10 single point, with a search for lower electronic states, 3 runs (64 to 67 atoms): 1,813 to 4,288 s each on 16 vCPUs (AMD EPYC, Intel Xeon).", "a run of the DFT code that needed more memory (67 atoms): 1,017 s on 16 vCPUs (AMD EPYC).", "r²SCAN+rVV10 single point, with a search for lower electronic states, 8 runs (67 atoms): 692 to 5,472 s each on 32 vCPUs (AMD EPYC, AMD EPYC 9755, Intel Xeon).", "r²SCAN+rVV10 relaxation, with the learned potential PET-MAD choosing the steps, 4 runs (67 atoms): 1,432 to 4,761 s each on 32 vCPUs (Intel Xeon).", "r²SCAN+rVV10 relaxations of a molecule in the DFT code, from several shapes and spins (3 atoms): 1,044 s on 8 vCPUs (Intel Xeon).", "search for the step's paths with the learned potential PET-MAD and D3(BJ) (67 atoms): 1,045 s on 16 vCPUs (AMD EPYC).", "starts for a second search with the learned potential PET-MAD and D3(BJ) (67 atoms): 161 s on 8 vCPUs (AMD EPYC).", "searches for saddles and their ends with a learned potential, and not DFT, 6 runs (67 atoms): 32 to 78 s each on one shared H100.", "single points on a second search's paths with the learned potential PET-MAD and D3(BJ) (67 atoms): 32 s on 4 vCPUs (AMD EPYC).", "a run of the DFT code that needed more memory (67 atoms): 2,330 s on 32 vCPUs (AMD EPYC 9755).", "r²SCAN+rVV10 search for saddles and their ends in the DFT code, with the learned potential PET-MAD choosing the steps (67 atoms): 22,133 s on 60 vCPUs (Intel Xeon).", "r²SCAN+rVV10 relaxation of a molecule in the DFT code, with the learned potential PET-MAD choosing the steps, 2 runs (3 atoms): 58 to 294 s each on 8 vCPUs (AMD EPYC, Intel Xeon).", "r²SCAN+rVV10 single point of a molecule in the DFT code, with a search for lower electronic states, 2 runs (3 atoms): 43 to 175 s each on 8 vCPUs (AMD EPYC, Intel Xeon).", "rev-vdW-DF2 single point of a molecule in the DFT code, with a search for lower electronic states (3 atoms): 151 s on 8 vCPUs (Intel Xeon).", "RPBE single point of a molecule in the DFT code, with a search for lower electronic states (3 atoms): 102 s on 8 vCPUs (Intel Xeon).", "rev-vdW-DF2 single point, with a search for lower electronic states (67 atoms): 579 s on 32 vCPUs (AMD EPYC).", "RPBE single point, with a search for lower electronic states (67 atoms): 1,159 s on 32 vCPUs (Intel Xeon).", "rev-vdW-DF2 single points on 3 structures in the DFT code, with a search for lower electronic states (67 atoms): 2,360 s on 16 vCPUs (AMD EPYC).", "RPBE single points on 3 structures in the DFT code, with a search for lower electronic states (67 atoms): 3,297 s on 16 vCPUs (Intel Xeon).", "r²SCAN+rVV10 force constants by finite differences in the DFT code, 3 runs (64 to 67 atoms): 2,620 to 9,157 s each on 16 vCPUs (Intel Xeon).", "r²SCAN+rVV10 force constants by finite differences in the DFT code (3 atoms): 614 s on 8 vCPUs (Intel Xeon).", "r²SCAN+rVV10 force constants by finite differences in the DFT code (67 atoms): 12,830 s on 32 vCPUs (Intel Xeon).", "rev-vdW-DF2 single point, with a search for lower electronic states (67 atoms): 929 s on 16 vCPUs (AMD EPYC).", "RPBE single point, with a search for lower electronic states (67 atoms): 736 s on 16 vCPUs (Intel Xeon).", "relaxations with a learned potential, and not DFT (67 atoms): 1 s on one shared H100.", "r²SCAN+rVV10 rough relaxation of a proposed saddle across its mode in the DFT code, with the learned potential PET-MAD choosing the steps (67 atoms): 1,108 s on 32 vCPUs (AMD EPYC 9755)."]}